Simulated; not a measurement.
{"material": "ZrW₂ on c-BN(110)", "family": "contacts to nitride semiconductors", "design": {"semiconductor": "c-BN", "face": "(110)", "contact": "ZrW2"}, "name": "ZrW₂ on c-BN(110)", "semiconductor": "c-BN", "semiconductor_face": "(110)", "contact": "ZrW2", "contact_structure": "relaxed from COD 1540828", "contact_space_group": "Fd-3m", "spin": "none, so any magnetic order is left out", "terminating_element": null, "segregated_element": null, "method": "Periodic cells of alternating semiconductor and contact, each with two interfaces and its own orientation of the contact, which takes the strain. The learned potential PET-MAD chose each cell's endings and arrangement. Our DFT code then relaxed all but the semiconductor's middle in r²SCAN (PAW, 480 eV). A barrier joins r²SCAN's Fermi level to the bulk's HSE06 band edges through the electrostatic potential in that middle, with spin–orbit coupling in the valence edge. It and the interface energy are means of the cell's two interfaces. The interface energy is against the bulk semiconductor and the strained contact, whose strain energy is the learned potential's, at the chemical potentials given, which are in the middle of any range that is left free, and against the pure element for any added atoms. That with no reservoir has each cell at the potentials that favour it least, of those that the two crystals allow. A relaxation has settled once its forces are under 0.12 eV/Å and the next step promises under 0.03 eV, or once they are under 0.35 eV/Å and two steps have gained under 0.03 eV.", "check_against_measurements": {"summary": "This method failed its comparison with measurements on such contacts. Against published electron barriers of 13 contacts on GaN and AlN, it was 1.16 eV off (root mean square), though studies of n-type and p-type layers differ by more than that among themselves. Within one study, the difference between two contacts was 1.00 eV off, which is worse than the 0.42 eV of predicting none. AlGaN₂, BN, most compounds and interface energies are unchecked. That comparison came before the search was made to favour stoichiometric faces, and a rerun of most of its cases was still worse than predicting none. The calculated gaps of GaN and AlN are 3.15 and 5.61 eV, against a measured 3.43 (Liu et al., MRS Proceedings) and 6.02 (Physical Review B 82, 075208, 2010). So these values are this method's, and aren't known to be a real contact's.", "properties": {}}, "notes": ["every interface is clean and at 0 K; the search lets the outer 3 to 4 Å of each crystal mix, which for a reactive metal can take up most or all of the contact, as that may be only 11 Å thick", "the search is short and can miss the lowest arrangement, and the barriers have no image lowering or band bending", "the k-mesh is shifted to leave out the zone's centre, so states at a band's very edge aren't sampled; a negative barrier means that the Fermi level lies in the band, and its size is rough", "VASP supplied the band edges' small steps from the k-mesh to the true extrema, and the spin–orbit shift", "in choosing the cells, any more or less N than a stoichiometric face has was priced at whichever end of the semiconductor's range of chemical potentials favours it least"], "electron_barrier_eV": 3.07, "hole_barrier_eV": 2.71, "hse06_band_gap_eV": 5.78, "interface_energy_J_per_m2": 3.49, "interface_energy_with_no_reservoir_J_per_m2": 3.61, "values_are": "means over the cells", "cells_without_a_result": 0, "barrier_standard_error_eV": 0.32, "barrier_standard_error_is": "from these cells' scatter", "chemical_potentials_against_the_elements_eV": {"B": -1.32, "N": -1.32, "Zr": -0.21, "W": -0.1}, "cells": [{"contact_face": "(100)", "contact_strains_percent": [0.4, -5.3], "area_angstrom2": 55.4, "formula": "B89N90W28Zr16", "electron_barrier_eV": 3.14, "hole_barrier_eV": 2.64, "interface_energy_J_per_m2": 3.49, "rough_electron_barriers_at_the_semiconductors_upper_and_lower_faces_from_the_field_in_its_middle_eV": [3.54, 2.74], "k_mesh": [6, 4, 1], "largest_force_eV_per_angstrom": 0.324, "relaxation_settled": true, "thickest_mixed_layer_angstrom": 0.0, "contact_atoms": 44, "contact_atoms_over_3.6_angstrom_from_the_semiconductors": 28, "structure_from_the_learned_potential": {"lattice_angstrom": [[5.11, 0.0, 0.0], [0.0, 10.84, 0.0], [-2.564, -0.807, 33.901]], "species": ["W", "W", "W", "W", "Zr", "Zr", "W", "W", "W", "W", "Zr", "Zr", "N", "N", "B", "B", "N", "N", "B", "N", "N", "B", "B", "B", "N", "N", "B", "B", "N", "B", "B", "N", "N", "N", "B", "B", "B", "N", "B", "N", "N", "N", "B", "N", "N", "B", "B", "B", "N", "B", "N", "B", "B", "B", "N", "N", "N", "N", "B", "B", "B", "N", "B", "N", "B", "B", "N", "N", "B", "N", "N", "B", "N", "N", "N", "N", "N", "N", "B", "B", "B", "B", "B", "B", "N", "N", "N", "N", "N", "N", "B", "B", "B", "B", "B", "B", "N", "N", "N", "N", "N", "N", "B", "B", "B", "B", "B", "B", "N", "N", "N", "N", "N", "N", "B", "B", "B", "B", "B", "B", "N", "N", "N", "N", "N", "N", "B", "B", "B", "B", "B", "B", "N", "N", "N", "N", "N", "N", "B", "B", "B", "B", "B", "B", "N", "N", "B", "B", "N", "N", "B", "B", "B", "B", "N", "N", "B", "N", "N", "N", "B", "N", "B", "N", "N", "B", "B", "B", "N", "N", "B", "B", "N", "B", "B", "B", "B", "N", "N", "N", "B", "B", "N", "N", "N", "N", "B", "B", "B", "N", "N", "Zr", "Zr", "W", "W", "W", "W", "Zr", "Zr", "W", "W", "W", "W", "Zr", "Zr", "W", "W", "W", "W", "Zr", "Zr", "W", "W", "W", "W", "Zr", "Zr", "W", "W", "W", "W", "Zr", "Zr"], "cartesian_positions_angstrom": [[3.837, 8.118, -13.853], [3.837, 10.748, -13.813], [3.838, 2.692, -13.764], [3.839, 5.316, -13.736], [1.281, 6.73, -12.943], [1.281, 1.27, -12.917], [2.524, 9.415, -11.687], [0.033, 9.413, -11.687], [2.503, 3.965, -11.584], [0.05, 3.96, -11.587], [3.833, 1.164, -11.304], [3.831, 6.836, -11.244], [5.102, 2.667, -9.616], [2.564, 2.67, -9.61], [1.274, 5.406, -9.594], [3.831, 9.08, -9.589], [2.571, 9.948, -9.572], [5.09, 9.944, -9.579], [1.276, 9.132, -9.584], [5.087, 6.21, -9.532], [2.566, 6.21, -9.535], [1.277, 1.926, -9.438], [3.825, 5.349, -9.464], [3.833, 2.017, -9.214], [1.274, 8.093, -8.38], [3.829, 8.089, -8.359], [0.002, 7.195, -8.329], [2.549, 7.194, -8.333], [1.277, 0.898, -8.329], [0.004, -0.009, -8.319], [2.55, -0.006, -8.312], [1.279, 4.474, -8.284], [3.83, 0.902, -8.254], [3.824, 4.462, -8.249], [2.544, 3.616, -8.225], [0.007, 3.617, -8.229], [3.834, 9.015, -7.048], [2.549, 9.915, -7.048], [1.276, 9.01, -7.056], [0.004, 9.918, -7.052], [5.11, 6.32, -7.017], [2.546, 6.317, -7.024], [1.273, 5.423, -6.997], [2.549, 2.692, -6.993], [0.0, 2.691, -7.0], [1.273, 1.797, -6.984], [3.83, 5.436, -6.981], [3.832, 1.802, -6.946], [3.834, 8.14, -5.763], [5.112, 7.24, -5.746], [1.282, 8.136, -5.767], [0.002, -0.02, -5.749], [2.555, -0.021, -5.742], [2.56, 7.233, -5.749], [1.277, 0.883, -5.755], [1.274, 4.52, -5.738], [3.826, 4.526, -5.739], [3.833, 0.894, -5.729], [-0.002, 3.618, -5.718], [2.55, 3.623, -5.713], [3.831, 9.035, -4.469], [5.11, 9.932, -4.48], [1.276, 9.028, -4.47], [2.549, 9.928, -4.474], [1.278, 5.429, -4.462], [1.275, 1.803, -4.469], [2.55, 6.333, -4.471], [0.004, 6.334, -4.473], [3.833, 5.431, -4.458], [2.553, 2.706, -4.47], [5.108, 2.709, -4.464], [3.833, 1.804, -4.445], [3.832, 4.517, -3.194], [3.832, 8.13, -3.194], [3.832, 0.903, -3.194], [1.278, 4.517, -3.194], [1.278, 8.13, -3.194], [1.278, 0.903, -3.194], [0.0, 7.227, -3.194], [0.0, 0.0, -3.194], [0.0, 3.613, -3.194], [2.555, 7.227, -3.194], [2.555, 0.0, -3.194], [2.555, 3.613, -3.194], [0.0, 6.323, -1.916], [0.0, 9.936, -1.916], [0.0, 2.71, -1.916], [2.555, 6.323, -1.916], [2.555, 9.936, -1.916], [2.555, 2.71, -1.916], [1.278, 9.033, -1.916], [1.278, 1.807, -1.916], [1.278, 5.42, -1.916], [3.832, 9.033, -1.916], [3.832, 1.807, -1.916], [3.832, 5.42, -1.916], [1.278, 8.13, -0.639], [1.278, 0.903, -0.639], [1.278, 4.517, -0.639], [3.832, 8.13, -0.639], [3.832, 0.903, -0.639], [3.832, 4.517, -0.639], [2.555, 0.0, -0.639], [2.555, 3.613, -0.639], [2.555, 7.227, -0.639], [5.11, 0.0, -0.639], [5.11, 3.613, -0.639], [5.11, 7.227, -0.639], [2.555, 9.936, 0.639], [2.555, 2.71, 0.639], [2.555, 6.323, 0.639], [0.0, 9.936, 0.639], [0.0, 2.71, 0.639], [0.0, 6.323, 0.639], [3.832, 1.807, 0.639], [3.832, 5.42, 0.639], [3.832, 9.033, 0.639], [1.278, 1.807, 0.639], [1.278, 5.42, 0.639], [1.278, 9.033, 0.639], [3.832, 0.903, 1.916], [3.832, 4.517, 1.916], [3.832, 8.13, 1.916], [1.278, 0.903, 1.916], [1.278, 4.517, 1.916], [1.278, 8.13, 1.916], [0.0, 3.613, 1.916], [0.0, 7.227, 1.916], [0.0, 0.0, 1.916], [2.555, 3.613, 1.916], [2.555, 7.227, 1.916], [2.555, 0.0, 1.916], [0.0, 2.71, 3.194], [0.0, 6.323, 3.194], [0.0, 9.936, 3.194], [2.555, 2.71, 3.194], [2.555, 6.323, 3.194], [2.555, 9.936, 3.194], [1.278, 5.42, 3.194], [1.278, 9.033, 3.194], [1.278, 1.807, 3.194], [3.832, 5.42, 3.194], [3.832, 9.033, 3.194], [3.832, 1.807, 3.194], [1.279, 8.119, 4.46], [1.278, 0.902, 4.462], [-0.002, 7.224, 4.456], [2.557, 7.218, 4.459], [3.835, 0.902, 4.467], [3.829, 8.122, 4.469], [2.559, 0.001, 4.464], [2.565, 3.619, 4.463], [0.001, -0.002, 4.465], [0.003, 3.619, 4.464], [3.838, 4.516, 4.477], [1.284, 4.518, 4.48], [1.276, 1.804, 5.728], [-0.001, 2.725, 5.744], [2.554, 9.931, 5.74], [5.114, 9.931, 5.742], [3.835, 9.048, 5.719], [2.556, 2.721, 5.74], [3.837, 1.81, 5.729], [2.568, 6.316, 5.745], [5.098, 6.32, 5.741], [1.28, 9.02, 5.755], [1.279, 5.424, 5.754], [3.834, 5.417, 5.746], [1.281, 8.089, 6.967], [1.276, 0.839, 6.984], [2.546, 7.268, 6.982], [0.017, 7.27, 6.983], [3.836, 0.877, 6.988], [0.008, -0.024, 7.01], [2.55, 10.821, 7.009], [-0.006, 3.606, 7.034], [2.559, 3.606, 7.029], [3.836, 8.166, 7.04], [1.277, 4.496, 7.068], [3.831, 4.512, 7.088], [3.839, 9.235, 8.159], [1.28, 1.733, 8.179], [2.544, 2.616, 8.237], [0.014, 2.612, 8.24], [0.016, 6.372, 8.25], [2.536, 6.372, 8.251], [3.833, 1.804, 8.253], [1.278, 5.497, 8.264], [3.831, 5.556, 8.263], [5.05, 10.03, 8.369], [2.626, 10.029, 8.367], [1.279, 8.557, 9.174], [1.28, 3.331, 9.897], [2.593, 0.436, 10.149], [5.073, 0.436, 10.153], [5.084, 5.896, 10.325], [2.586, 5.895, 10.324], [3.837, 8.572, 11.407], [3.839, 3.224, 11.545], [1.28, 9.981, 12.173], [1.28, 7.272, 12.284], [1.282, 1.794, 12.333], [1.283, 4.615, 12.476], [3.835, 0.474, 13.209], [3.836, 5.914, 13.32], [0.004, 8.635, 14.23], [0.004, 3.18, 14.305], [2.554, 8.634, 14.228], [2.558, 3.178, 14.302], [1.279, 0.474, 15.215], [1.279, 5.921, 15.264], [3.832, 9.967, 16.198], [3.834, 4.555, 16.253], [3.834, 7.273, 16.22], [3.835, 1.833, 16.229], [1.277, 8.622, 17.177], [1.278, 3.192, 17.227], [2.554, 5.898, 18.18], [2.555, 0.496, 18.17], [0.001, 5.898, 18.182], [-0.002, 0.496, 18.171], [3.829, 8.619, 19.166], [3.831, 3.193, 19.236]]}, "structure_relaxed_in_r2scan": {"lattice_angstrom": [[5.11, 0.0, 0.0], [0.0, 10.84, 0.0], [-2.555, -0.853, 33.89]], "species": ["W", "W", "W", "W", "Zr", "Zr", "W", "W", "W", "W", "Zr", "Zr", "N", "N", "B", "B", "N", "N", "B", "N", "N", "B", "B", "B", "N", "N", "B", "B", "N", "B", "B", "N", "N", "N", "B", "B", "B", "N", "B", "N", "N", "N", "B", "N", "N", "B", "B", "B", "N", "B", "N", "B", "B", "B", "N", "N", "N", "N", "B", "B", "B", "N", "B", "N", "B", "B", "N", "N", "B", "N", "N", "B", "N", "N", "N", "N", "N", "N", "B", "B", "B", "B", "B", "B", "N", "N", "N", "N", "N", "N", "B", "B", "B", "B", "B", "B", "N", "N", "N", "N", "N", "N", "B", "B", "B", "B", "B", "B", "N", "N", "N", "N", "N", "N", "B", "B", "B", "B", "B", "B", "N", "N", "N", "N", "N", "N", "B", "B", "B", "B", "B", "B", "N", "N", "N", "N", "N", "N", "B", "B", "B", "B", "B", "B", "N", "N", "B", "B", "N", "N", "B", "B", "B", "B", "N", "N", "B", "N", "N", "N", "B", "N", "B", "N", "N", "B", "B", "B", "N", "N", "B", "B", "N", "B", "B", "B", "B", "N", "N", "N", "B", "B", "N", "N", "N", "N", "B", "B", "B", "N", "N", "Zr", "Zr", "W", "W", "W", "W", "Zr", "Zr", "W", "W", "W", "W", "Zr", "Zr", "W", "W", "W", "W", "Zr", "Zr", "W", "W", "W", "W", "Zr", "Zr", "W", "W", "W", "W", "Zr", "Zr"], "cartesian_positions_angstrom": [[3.833, 8.13, -13.812], [3.833, 10.778, -13.795], [3.833, 2.714, -13.734], [3.833, 5.366, -13.729], [1.278, 6.733, -12.898], [1.278, 1.283, -12.897], [2.521, 9.452, -11.691], [0.035, 9.452, -11.691], [2.533, 3.958, -11.578], [0.022, 3.958, -11.578], [3.833, 1.207, -11.26], [3.832, 6.838, -11.208], [5.104, 2.682, -9.616], [2.562, 2.682, -9.616], [1.277, 5.411, -9.657], [3.833, 9.106, -9.581], [2.578, 9.979, -9.573], [5.088, 9.979, -9.574], [1.278, 9.153, -9.595], [5.102, 6.232, -9.536], [2.564, 6.231, -9.537], [1.278, 1.939, -9.466], [3.833, 5.325, -9.487], [3.833, 2.027, -9.222], [1.277, 8.12, -8.384], [3.831, 8.11, -8.356], [0.001, 7.211, -8.36], [2.552, 7.21, -8.36], [1.278, 0.924, -8.329], [0.002, 0.025, -8.33], [2.554, 0.025, -8.329], [1.278, 4.482, -8.301], [3.834, 0.928, -8.238], [3.833, 4.462, -8.257], [2.544, 3.628, -8.252], [0.012, 3.628, -8.252], [3.836, 9.026, -7.064], [2.553, 9.933, -7.054], [1.278, 9.02, -7.068], [0.006, 9.938, -7.052], [5.11, 6.323, -7.03], [2.552, 6.324, -7.03], [1.276, 5.427, -7.027], [2.549, 2.705, -6.994], [0.008, 2.7, -6.998], [1.28, 1.806, -6.993], [3.831, 5.432, -7.003], [3.832, 1.811, -6.948], [3.833, 8.131, -5.769], [5.112, 7.227, -5.762], [1.278, 8.131, -5.767], [0.001, -0.018, -5.751], [2.554, -0.018, -5.757], [2.554, 7.227, -5.762], [1.278, 0.889, -5.748], [1.275, 4.52, -5.738], [3.834, 4.518, -5.732], [3.832, 0.891, -5.728], [0.003, 3.62, -5.728], [2.551, 3.625, -5.724], [3.831, 9.026, -4.479], [5.109, 9.93, -4.476], [1.278, 9.03, -4.477], [2.556, 9.934, -4.479], [1.277, 5.428, -4.465], [1.277, 1.804, -4.463], [2.554, 6.329, -4.472], [-0.0, 6.328, -4.472], [3.831, 5.428, -4.462], [2.555, 2.708, -4.466], [5.11, 2.708, -4.466], [3.832, 1.801, -4.456], [3.832, 4.517, -3.194], [3.832, 8.13, -3.194], [3.832, 0.903, -3.194], [1.278, 4.517, -3.194], [1.278, 8.13, -3.194], [1.278, 0.903, -3.194], [0.0, 7.227, -3.194], [0.0, 0.0, -3.194], [0.0, 3.613, -3.194], [2.555, 7.227, -3.194], [2.555, 0.0, -3.194], [2.555, 3.613, -3.194], [0.0, 6.323, -1.916], [0.0, 9.936, -1.916], [0.0, 2.71, -1.916], [2.555, 6.323, -1.916], [2.555, 9.936, -1.916], [2.555, 2.71, -1.916], [1.278, 9.033, -1.916], [1.278, 1.807, -1.916], [1.278, 5.42, -1.916], [3.832, 9.033, -1.916], [3.832, 1.807, -1.916], [3.832, 5.42, -1.916], [1.278, 8.13, -0.639], [1.278, 0.903, -0.639], [1.278, 4.517, -0.639], [3.832, 8.13, -0.639], [3.832, 0.903, -0.639], [3.832, 4.517, -0.639], [2.555, 0.0, -0.639], [2.555, 3.613, -0.639], [2.555, 7.227, -0.639], [5.11, 0.0, -0.639], [5.11, 3.613, -0.639], [5.11, 7.227, -0.639], [2.555, 9.936, 0.639], [2.555, 2.71, 0.639], [2.555, 6.323, 0.639], [0.0, 9.936, 0.639], [0.0, 2.71, 0.639], [0.0, 6.323, 0.639], [3.832, 1.807, 0.639], [3.832, 5.42, 0.639], [3.832, 9.033, 0.639], [1.278, 1.807, 0.639], [1.278, 5.42, 0.639], [1.278, 9.033, 0.639], [3.832, 0.903, 1.916], [3.832, 4.517, 1.916], [3.832, 8.13, 1.916], [1.278, 0.903, 1.916], [1.278, 4.517, 1.916], [1.278, 8.13, 1.916], [0.0, 3.613, 1.916], [0.0, 7.227, 1.916], [0.0, 0.0, 1.916], [2.555, 3.613, 1.916], [2.555, 7.227, 1.916], [2.555, 0.0, 1.916], [0.0, 2.71, 3.194], [0.0, 6.323, 3.194], [0.0, 9.936, 3.194], [2.555, 2.71, 3.194], [2.555, 6.323, 3.194], [2.555, 9.936, 3.194], [1.278, 5.42, 3.194], [1.278, 9.033, 3.194], [1.278, 1.807, 3.194], [3.832, 5.42, 3.194], [3.832, 9.033, 3.194], [3.832, 1.807, 3.194], [1.277, 8.137, 4.463], [1.278, 0.915, 4.47], [0.004, 7.232, 4.466], [2.551, 7.232, 4.466], [3.833, 0.911, 4.47], [3.833, 8.131, 4.472], [2.554, 0.01, 4.466], [2.556, 3.621, 4.471], [0.001, 0.01, 4.466], [0.002, 3.621, 4.472], [3.834, 4.521, 4.48], [1.279, 4.528, 4.481], [1.278, 1.821, 5.74], [-0.001, 2.725, 5.739], [2.558, 9.943, 5.74], [5.108, 9.942, 5.739], [3.832, 9.063, 5.726], [2.556, 2.726, 5.738], [3.832, 1.819, 5.751], [2.567, 6.33, 5.746], [5.1, 6.331, 5.747], [1.278, 9.045, 5.759], [1.278, 5.434, 5.762], [3.834, 5.429, 5.759], [1.279, 8.115, 6.958], [1.278, 0.855, 6.984], [2.54, 7.286, 7.001], [0.018, 7.286, 7.001], [3.833, 0.895, 7.002], [0.0, -0.003, 7.028], [2.555, 10.837, 7.028], [-0.006, 3.607, 7.055], [2.56, 3.607, 7.055], [3.834, 8.184, 7.046], [1.276, 4.506, 7.06], [3.832, 4.524, 7.08], [3.832, 9.268, 8.161], [1.278, 1.709, 8.199], [2.555, 2.638, 8.244], [0.0, 2.638, 8.244], [0.024, 6.384, 8.267], [2.531, 6.384, 8.267], [3.832, 1.805, 8.299], [1.278, 5.512, 8.257], [3.833, 5.56, 8.266], [5.053, 10.025, 8.372], [2.611, 10.026, 8.372], [1.278, 8.562, 9.142], [1.278, 3.294, 9.843], [2.584, 0.402, 10.184], [5.081, 0.402, 10.184], [5.071, 5.905, 10.34], [2.595, 5.905, 10.34], [3.833, 8.558, 11.424], [3.833, 3.181, 11.5], [1.278, 9.952, 12.225], [1.278, 7.251, 12.304], [1.278, 1.795, 12.325], [1.278, 4.584, 12.434], [3.833, 0.438, 13.234], [3.833, 5.912, 13.328], [0.003, 8.61, 14.255], [-0.001, 3.165, 14.304], [2.553, 8.61, 14.255], [2.557, 3.165, 14.304], [1.278, 0.463, 15.216], [1.278, 5.901, 15.264], [3.833, 9.956, 16.204], [3.833, 4.53, 16.241], [3.833, 7.248, 16.228], [3.833, 1.815, 16.224], [1.278, 8.602, 17.198], [1.278, 3.185, 17.241], [2.557, 5.879, 18.178], [2.557, 0.477, 18.168], [-0.001, 5.879, 18.178], [-0.001, 0.477, 18.168], [3.833, 8.603, 19.148], [3.833, 3.162, 19.221]]}}, {"contact_face": "(100)", "contact_strains_percent": [0.4, -5.3], "area_angstrom2": 55.4, "formula": "B94N94W24Zr14", "electron_barrier_eV": 3.6, "hole_barrier_eV": 2.18, "interface_energy_J_per_m2": 3.64, "rough_electron_barriers_at_the_semiconductors_upper_and_lower_faces_from_the_field_in_its_middle_eV": [3.88, 3.32], "k_mesh": [4, 4, 1], "largest_force_eV_per_angstrom": 0.144, "relaxation_settled": true, "thickest_mixed_layer_angstrom": 0.3, "contact_atoms": 38, "contact_atoms_over_3.6_angstrom_from_the_semiconductors": 22, "structure_from_the_learned_potential": {"lattice_angstrom": [[0.0, 7.227, 0.0], [-7.665, 0.0, 0.0], [0.636, -1.471, 32.845]], "species": ["W", "W", "W", "W", "Zr", "Zr", "W", "W", "W", "W", "Zr", "B", "Zr", "N", "N", "N", "N", "B", "B", "N", "N", "B", "B", "B", "B", "N", "N", "B", "B", "N", "N", "N", "B", "B", "B", "N", "N", "N", "B", "N", "N", "N", "B", "B", "B", "B", "N", "B", "B", "B", "B", "N", "B", "N", "N", "B", "B", "N", "N", "N", "B", "N", "B", "N", "B", "N", "B", "B", "N", "N", "B", "N", "N", "N", "N", "N", "N", "N", "B", "B", "B", "B", "B", "B", "N", "N", "N", "N", "N", "N", "B", "B", "B", "B", "B", "B", "N", "N", "N", "N", "N", "N", "B", "B", "B", "B", "B", "B", "N", "N", "N", "N", "N", "N", "B", "B", "B", "B", "B", "B", "N", "N", "N", "N", "N", "N", "B", "B", "B", "B", "B", "B", "N", "N", "N", "N", "N", "N", "B", "B", "B", "B", "B", "B", "N", "B", "N", "B", "N", "N", "N", "B", "B", "B", "N", "B", "B", "B", "N", "N", "N", "N", "N", "N", "B", "B", "B", "B", "B", "N", "B", "B", "N", "N", "N", "N", "B", "B", "B", "N", "B", "B", "N", "N", "N", "B", "N", "N", "B", "N", "B", "B", "B", "N", "B", "B", "N", "N", "N", "B", "Zr", "Zr", "W", "W", "W", "W", "Zr", "Zr", "W", "W", "W", "W", "Zr", "Zr", "W", "W", "W", "W", "Zr", "Zr", "W", "W", "W", "W", "Zr", "Zr"], "cartesian_positions_angstrom": [[-1.514, 5.545, -13.689], [-3.491, 3.69, -13.677], [-7.248, 0.091, -13.541], [-5.344, 1.908, -13.518], [-0.543, 2.743, -12.91], [-4.448, 6.442, -12.55], [-3.246, 1.839, -11.66], [-7.372, 5.449, -11.614], [-5.376, 3.765, -11.51], [-1.608, 0.067, -11.494], [-2.387, 4.394, -11.176], [-7.527, 3.464, -10.749], [-6.372, 1.188, -10.452], [-2.487, 6.273, -9.615], [-5.072, 2.768, -9.627], [-2.586, 2.661, -9.595], [-7.607, 6.339, -9.558], [-3.878, 5.54, -9.549], [-1.334, 1.813, -9.552], [-5.126, 6.371, -9.541], [-0.113, 2.692, -9.557], [-6.331, 5.457, -9.521], [-3.881, 1.881, -9.464], [-1.182, 5.516, -9.431], [-5.132, 3.599, -8.334], [-3.839, 4.524, -8.324], [-6.398, 4.49, -8.31], [-2.567, 3.622, -8.303], [-2.545, 0.004, -8.279], [-1.278, 0.885, -8.299], [-1.254, 4.501, -8.293], [-3.834, 0.886, -8.286], [-7.656, 3.571, -8.294], [-5.122, -0.002, -8.252], [-7.633, 0.02, -8.246], [-6.382, 0.847, -8.222], [-5.11, 2.702, -7.036], [-2.557, 2.719, -7.033], [-6.385, 1.795, -7.027], [-2.55, 6.315, -7.022], [0.002, 2.704, -7.019], [-0.012, 6.302, -7.01], [-3.828, 5.418, -7.008], [-1.278, 1.814, -7.014], [-3.83, 1.81, -7.0], [-6.389, 5.4, -7.006], [-5.106, 6.299, -7.002], [-1.28, 5.412, -6.994], [-5.106, 3.608, -5.749], [-2.552, 0.0, -5.743], [-0.001, 3.606, -5.742], [-1.274, 0.902, -5.745], [-2.553, 3.61, -5.74], [-3.825, 4.51, -5.739], [-3.834, 0.893, -5.741], [-7.658, -0.008, -5.73], [-5.121, -0.005, -5.732], [-6.389, 4.504, -5.74], [-1.282, 4.515, -5.733], [-6.392, 0.904, -5.729], [-1.277, 1.803, -4.462], [-5.11, 2.7, -4.473], [-3.83, 5.418, -4.46], [-2.553, 6.318, -4.474], [-3.831, 1.8, -4.467], [-0.002, 2.706, -4.47], [-1.276, 5.418, -4.455], [-6.389, 1.802, -4.462], [-2.555, 2.703, -4.471], [-0.0, 6.313, -4.462], [-6.387, 5.412, -4.463], [-5.11, 6.313, -4.465], [-1.278, 4.517, -3.194], [-1.278, 0.903, -3.194], [-6.387, 4.517, -3.194], [-6.387, 0.903, -3.194], [-3.832, 4.517, -3.194], [-3.832, 0.903, -3.194], [0.0, 0.0, -3.194], [0.0, 3.613, -3.194], [-5.11, 0.0, -3.194], [-5.11, 3.613, -3.194], [-2.555, 0.0, -3.194], [-2.555, 3.613, -3.194], [0.0, 6.323, -1.916], [0.0, 2.71, -1.916], [-5.11, 6.323, -1.916], [-5.11, 2.71, -1.916], [-2.555, 6.323, -1.916], [-2.555, 2.71, -1.916], [-6.387, 1.807, -1.916], [-6.387, 5.42, -1.916], [-3.832, 1.807, -1.916], [-3.832, 5.42, -1.916], [-1.278, 1.807, -1.916], [-1.278, 5.42, -1.916], [-6.387, 0.903, -0.639], [-6.387, 4.517, -0.639], [-3.832, 0.903, -0.639], [-3.832, 4.517, -0.639], [-1.278, 0.903, -0.639], [-1.278, 4.517, -0.639], [-5.11, 3.613, -0.639], [-5.11, 7.227, -0.639], [-2.555, 3.613, -0.639], [-2.555, 7.227, -0.639], [0.0, 3.613, -0.639], [0.0, 7.227, -0.639], [-5.11, 2.71, 0.639], [-5.11, 6.323, 0.639], [-2.555, 2.71, 0.639], [-2.555, 6.323, 0.639], [-7.665, 2.71, 0.639], [-7.665, 6.323, 0.639], [-3.832, 5.42, 0.639], [-3.832, 1.807, 0.639], [-1.278, 5.42, 0.639], [-1.278, 1.807, 0.639], [-6.387, 5.42, 0.639], [-6.387, 1.807, 0.639], [-3.832, 4.517, 1.916], [-3.832, 0.903, 1.916], [-1.278, 4.517, 1.916], [-1.278, 0.903, 1.916], [-6.387, 4.517, 1.916], [-6.387, 0.903, 1.916], [-2.555, 0.0, 1.916], [-2.555, 3.613, 1.916], [0.0, 0.0, 1.916], [0.0, 3.613, 1.916], [-5.11, 0.0, 1.916], [-5.11, 3.613, 1.916], [-2.555, 6.323, 3.194], [-2.555, 2.71, 3.194], [0.0, 6.323, 3.194], [0.0, 2.71, 3.194], [-5.11, 6.323, 3.194], [-5.11, 2.71, 3.194], [-1.278, 1.807, 3.194], [-1.278, 5.42, 3.194], [-6.387, 1.807, 3.194], [-6.387, 5.42, 3.194], [-3.832, 1.807, 3.194], [-3.832, 5.42, 3.194], [-1.275, 4.507, 4.451], [-7.656, 3.614, 4.448], [-1.28, 0.898, 4.471], [-2.56, 3.614, 4.457], [-6.384, 4.51, 4.466], [-6.379, 0.893, 4.474], [-3.833, 4.508, 4.477], [-7.658, -0.002, 4.461], [-2.562, -0.007, 4.47], [-5.106, 3.603, 4.47], [-3.835, 0.894, 4.485], [-5.103, -0.016, 4.474], [-1.279, 1.826, 5.711], [-1.278, 5.428, 5.707], [0.009, 2.705, 5.719], [0.003, 6.324, 5.728], [-5.104, 6.318, 5.742], [-2.554, 6.325, 5.741], [-2.558, 2.71, 5.738], [-5.108, 2.698, 5.746], [-6.372, 1.798, 5.745], [-6.371, 5.417, 5.74], [-3.834, 5.415, 5.765], [-3.835, 1.797, 5.773], [-7.644, 3.642, 6.943], [-1.272, 4.505, 6.964], [-2.572, 3.638, 6.986], [0.009, 0.014, 6.995], [-6.383, 4.5, 7.006], [-1.274, 0.927, 7.039], [-6.391, 0.888, 7.04], [-3.833, 4.491, 7.046], [-2.562, -0.006, 7.05], [-5.099, 3.594, 7.039], [-5.091, 7.196, 7.084], [-3.813, 0.887, 7.084], [-1.27, 1.981, 8.075], [-1.29, 5.442, 8.189], [-0.018, 6.331, 8.212], [-5.106, 6.274, 8.246], [-2.545, 6.293, 8.251], [-6.336, 5.461, 8.274], [-5.111, 2.632, 8.262], [-0.0, 2.706, 8.281], [-6.383, 1.792, 8.29], [-2.529, 2.707, 8.318], [-3.813, 1.795, 8.396], [-3.873, 5.461, 8.406], [-0.002, 3.767, 9.402], [-1.278, 4.539, 9.465], [-7.624, 7.069, 9.536], [-2.53, 3.729, 9.548], [-6.521, 4.686, 9.562], [-3.72, 4.607, 9.735], [-3.656, 1.248, 9.917], [-6.42, 0.781, 10.03], [-5.374, 3.114, 10.393], [-2.194, 6.606, 10.395], [-6.679, 5.941, 11.273], [-0.965, 3.95, 11.468], [-4.804, 0.398, 11.479], [-2.708, 2.181, 11.536], [-3.78, 4.917, 12.366], [-7.625, 1.351, 12.361], [-6.626, 4.062, 13.326], [-0.865, 5.839, 13.331], [-4.732, 2.241, 13.38], [-2.815, 0.395, 13.398], [-5.693, 6.757, 14.351], [-1.845, 3.142, 14.378], [-0.886, 0.414, 15.296], [-4.731, 4.055, 15.313], [-6.64, 2.244, 15.303], [-2.814, 5.841, 15.318], [-3.771, 1.328, 16.305], [-7.597, 4.95, 16.3], [-6.616, 0.407, 17.26], [-2.831, 4.057, 17.292], [-0.89, 2.228, 17.237], [-4.725, 5.859, 17.311], [-5.684, 3.156, 18.26], [-1.87, 6.731, 18.264]]}, "structure_relaxed_in_r2scan": {"lattice_angstrom": [[0.0, 7.227, 0.0], [-7.665, 0.0, 0.0], [0.642, -1.438, 32.851]], "species": ["W", "W", "W", "W", "Zr", "Zr", "W", "W", "W", "W", "Zr", "B", "Zr", "N", "N", "N", "N", "B", "B", "N", "N", "B", "B", "B", "B", "N", "N", "B", "B", "N", "N", "N", "B", "B", "B", "N", "N", "N", "B", "N", "N", "N", "B", "B", "B", "B", "N", "B", "B", "B", "B", "N", "B", "N", "N", "B", "B", "N", "N", "N", "B", "N", "B", "N", "B", "N", "B", "B", "N", "N", "B", "N", "N", "N", "N", "N", "N", "N", "B", "B", "B", "B", "B", "B", "N", "N", "N", "N", "N", "N", "B", "B", "B", "B", "B", "B", "N", "N", "N", "N", "N", "N", "B", "B", "B", "B", "B", "B", "N", "N", "N", "N", "N", "N", "B", "B", "B", "B", "B", "B", "N", "N", "N", "N", "N", "N", "B", "B", "B", "B", "B", "B", "N", "N", "N", "N", "N", "N", "B", "B", "B", "B", "B", "B", "N", "B", "N", "B", "N", "N", "N", "B", "B", "B", "N", "B", "B", "B", "N", "N", "N", "N", "N", "N", "B", "B", "B", "B", "B", "N", "B", "B", "N", "N", "N", "N", "B", "B", "B", "N", "B", "B", "N", "N", "N", "B", "N", "N", "B", "N", "B", "B", "B", "N", "B", "B", "N", "N", "N", "B", "Zr", "Zr", "W", "W", "W", "W", "Zr", "Zr", "W", "W", "W", "W", "Zr", "Zr", "W", "W", "W", "W", "Zr", "Zr", "W", "W", "W", "W", "Zr", "Zr"], "cartesian_positions_angstrom": [[-1.535, 5.505, -13.666], [-3.488, 3.673, -13.66], [-7.249, 0.045, -13.571], [-5.353, 1.877, -13.55], [-0.566, 2.718, -12.878], [-4.418, 6.386, -12.506], [-3.292, 1.804, -11.694], [-7.368, 5.429, -11.634], [-5.396, 3.725, -11.575], [-1.606, 0.068, -11.541], [-2.405, 4.354, -11.084], [-7.51, 3.504, -10.695], [-6.351, 1.151, -10.408], [-2.486, 6.306, -9.626], [-5.078, 2.767, -9.637], [-2.595, 2.641, -9.605], [-7.597, 6.35, -9.578], [-3.876, 5.578, -9.571], [-1.328, 1.797, -9.605], [-5.127, 6.386, -9.552], [-0.119, 2.719, -9.551], [-6.328, 5.489, -9.489], [-3.89, 1.868, -9.495], [-1.183, 5.556, -9.444], [-5.127, 3.609, -8.362], [-3.837, 4.54, -8.35], [-6.39, 4.508, -8.312], [-2.576, 3.629, -8.331], [-2.55, 0.012, -8.304], [-1.28, 0.89, -8.307], [-1.264, 4.517, -8.309], [-3.839, 0.893, -8.296], [-7.662, 3.591, -8.291], [-5.119, 0.007, -8.249], [-7.64, 0.038, -8.241], [-6.384, 0.85, -8.215], [-5.107, 2.715, -7.044], [-2.558, 2.721, -7.042], [-6.382, 1.806, -7.039], [-2.556, 6.322, -7.03], [-0.001, 2.709, -7.019], [-0.007, 6.309, -7.01], [-3.833, 5.421, -7.025], [-1.28, 1.815, -7.032], [-3.836, 1.815, -7.025], [-6.385, 5.411, -7.007], [-5.103, 6.304, -6.998], [-1.28, 5.422, -7.003], [-5.11, 3.609, -5.757], [-2.558, 0.002, -5.745], [0.001, 3.608, -5.742], [-1.284, 0.907, -5.752], [-2.557, 3.616, -5.75], [-3.831, 4.512, -5.755], [-3.83, 0.909, -5.747], [-7.665, 0.006, -5.738], [-5.108, -0.001, -5.736], [-6.389, 4.511, -5.744], [-1.279, 4.514, -5.745], [-6.384, 0.903, -5.737], [-1.278, 1.807, -4.469], [-5.11, 2.709, -4.474], [-3.834, 5.418, -4.47], [-2.556, 6.321, -4.472], [-3.833, 1.809, -4.468], [-0.001, 2.708, -4.468], [-1.277, 5.42, -4.466], [-6.387, 1.803, -4.469], [-2.554, 2.71, -4.475], [-0.001, 6.324, -4.47], [-6.387, 5.419, -4.465], [-5.11, 6.322, -4.467], [-1.278, 4.517, -3.194], [-1.278, 0.903, -3.194], [-6.387, 4.517, -3.194], [-6.387, 0.903, -3.194], [-3.832, 4.517, -3.194], [-3.832, 0.903, -3.194], [0.0, 0.0, -3.194], [0.0, 3.613, -3.194], [-5.11, 0.0, -3.194], [-5.11, 3.613, -3.194], [-2.555, 0.0, -3.194], [-2.555, 3.613, -3.194], [0.0, 6.323, -1.916], [0.0, 2.71, -1.916], [-5.11, 6.323, -1.916], [-5.11, 2.71, -1.916], [-2.555, 6.323, -1.916], [-2.555, 2.71, -1.916], [-6.387, 1.807, -1.916], [-6.387, 5.42, -1.916], [-3.832, 1.807, -1.916], [-3.832, 5.42, -1.916], [-1.278, 1.807, -1.916], [-1.278, 5.42, -1.916], [-6.387, 0.903, -0.639], [-6.387, 4.517, -0.639], [-3.832, 0.903, -0.639], [-3.832, 4.517, -0.639], [-1.278, 0.903, -0.639], [-1.278, 4.517, -0.639], [-5.11, 3.613, -0.639], [-5.11, 7.227, -0.639], [-2.555, 3.613, -0.639], [-2.555, 7.227, -0.639], [0.0, 3.613, -0.639], [0.0, 7.227, -0.639], [-5.11, 2.71, 0.639], [-5.11, 6.323, 0.639], [-2.555, 2.71, 0.639], [-2.555, 6.323, 0.639], [-7.665, 2.71, 0.639], [-7.665, 6.323, 0.639], [-3.832, 5.42, 0.639], [-3.832, 1.807, 0.639], [-1.278, 5.42, 0.639], [-1.278, 1.807, 0.639], [-6.387, 5.42, 0.639], [-6.387, 1.807, 0.639], [-3.832, 4.517, 1.916], [-3.832, 0.903, 1.916], [-1.278, 4.517, 1.916], [-1.278, 0.903, 1.916], [-6.387, 4.517, 1.916], [-6.387, 0.903, 1.916], [-2.555, 0.0, 1.916], [-2.555, 3.613, 1.916], [0.0, 0.0, 1.916], [0.0, 3.613, 1.916], [-5.11, 0.0, 1.916], [-5.11, 3.613, 1.916], [-2.555, 6.323, 3.194], [-2.555, 2.71, 3.194], [0.0, 6.323, 3.194], [0.0, 2.71, 3.194], [-5.11, 6.323, 3.194], [-5.11, 2.71, 3.194], [-1.278, 1.807, 3.194], [-1.278, 5.42, 3.194], [-6.387, 1.807, 3.194], [-6.387, 5.42, 3.194], [-3.832, 1.807, 3.194], [-3.832, 5.42, 3.194], [-1.28, 4.516, 4.46], [-7.662, 3.617, 4.462], [-1.278, 0.905, 4.466], [-2.562, 3.614, 4.471], [-6.385, 4.515, 4.466], [-6.387, 0.9, 4.466], [-3.833, 4.514, 4.477], [-7.664, -0.001, 4.462], [-2.561, -0.001, 4.476], [-5.107, 3.61, 4.477], [-3.832, 0.903, 4.482], [-5.105, -0.004, 4.478], [-1.284, 1.822, 5.726], [-1.285, 5.429, 5.722], [0.003, 2.712, 5.734], [-0.002, 6.325, 5.726], [-5.103, 6.327, 5.748], [-2.561, 6.327, 5.747], [-2.558, 2.712, 5.753], [-5.11, 2.706, 5.755], [-6.378, 1.808, 5.737], [-6.373, 5.423, 5.743], [-3.84, 5.415, 5.772], [-3.835, 1.805, 5.777], [-7.655, 3.644, 6.978], [-1.272, 4.517, 6.988], [-2.56, 3.626, 7.022], [-0.007, 0.02, 6.968], [-6.388, 4.517, 7.02], [-1.28, 0.929, 7.016], [-6.4, 0.896, 7.017], [-3.837, 4.487, 7.068], [-2.566, 0.006, 7.053], [-5.112, 3.602, 7.06], [-5.091, 7.219, 7.079], [-3.815, 0.903, 7.081], [-1.251, 1.879, 8.2], [-1.29, 5.469, 8.206], [-0.02, 6.37, 8.215], [-5.105, 6.311, 8.262], [-2.548, 6.304, 8.25], [-6.346, 5.501, 8.285], [-5.13, 2.624, 8.296], [0.005, 2.723, 8.296], [-6.406, 1.8, 8.245], [-2.526, 2.71, 8.344], [-3.812, 1.807, 8.404], [-3.869, 5.474, 8.391], [0.003, 3.765, 9.441], [-1.275, 4.566, 9.5], [-7.72, 7.339, 9.362], [-2.527, 3.737, 9.564], [-6.524, 4.731, 9.569], [-3.715, 4.624, 9.775], [-3.661, 1.255, 9.921], [-6.398, 0.694, 10.056], [-5.394, 3.165, 10.378], [-2.19, 6.648, 10.372], [-6.619, 5.919, 11.292], [-0.967, 3.951, 11.48], [-4.805, 0.406, 11.454], [-2.723, 2.184, 11.496], [-3.783, 4.938, 12.376], [-7.593, 1.355, 12.375], [-6.628, 4.057, 13.324], [-0.872, 5.851, 13.323], [-4.72, 2.237, 13.388], [-2.803, 0.409, 13.381], [-5.688, 6.759, 14.323], [-1.846, 3.145, 14.352], [-0.875, 0.427, 15.301], [-4.724, 4.058, 15.318], [-6.642, 2.237, 15.305], [-2.816, 5.851, 15.319], [-3.772, 1.332, 16.31], [-7.592, 4.952, 16.291], [-6.62, 0.413, 17.281], [-2.822, 4.054, 17.283], [-0.886, 2.236, 17.253], [-4.713, 5.849, 17.305], [-5.68, 3.151, 18.277], [-1.861, 6.741, 18.271]]}}, {"contact_face": "(110)", "contact_strains_percent": [-5.3, -5.3], "area_angstrom2": 36.9, "formula": "B64N64W18Zr10", "electron_barrier_eV": 2.48, "hole_barrier_eV": 3.3, "interface_energy_J_per_m2": 3.35, "k_mesh": [6, 4, 1], "largest_force_eV_per_angstrom": 0.311, "relaxation_settled": true, "thickest_mixed_layer_angstrom": 0.0, "contact_atoms": 28, "contact_atoms_over_3.6_angstrom_from_the_semiconductors": 20, "structure_from_the_learned_potential": {"lattice_angstrom": [[5.11, 0.0, 0.0], [0.0, 7.227, 0.0], [1.271, -1.812, 34.481]], "species": ["W", "W", "Zr", "Zr", "W", "W", "Zr", "Zr", "W", "W", "N", "N", "B", "B", "N", "N", "B", "B", "N", "N", "B", "B", "N", "B", "B", "N", "N", "N", "B", "B", "N", "N", "B", "B", "B", "N", "N", "B", "B", "B", "N", "N", "N", "N", "B", "N", "B", "N", "B", "B", "N", "N", "N", "N", "B", "B", "B", "B", "N", "N", "N", "N", "B", "B", "B", "B", "N", "N", "N", "N", "B", "B", "B", "B", "N", "N", "N", "N", "B", "B", "B", "B", "N", "N", "N", "N", "B", "B", "B", "B", "N", "N", "N", "N", "B", "B", "B", "B", "N", "B", "B", "N", "B", "N", "B", "N", "B", "N", "N", "B", "B", "B", "N", "N", "B", "B", "B", "B", "N", "N", "N", "N", "N", "B", "B", "N", "B", "B", "N", "N", "B", "B", "N", "N", "B", "B", "N", "N", "W", "W", "Zr", "Zr", "W", "W", "Zr", "Zr", "W", "W", "W", "W", "W", "W", "Zr", "Zr", "W", "W"], "cartesian_positions_angstrom": [[2.557, 2.508, -14.418], [0.013, 2.509, -14.418], [1.284, 5.236, -14.429], [3.84, 7.009, -14.426], [3.838, 4.349, -13.029], [1.285, 0.68, -12.968], [3.836, 1.697, -11.773], [1.279, 3.44, -11.634], [-0.003, 6.114, -11.55], [2.564, 6.11, -11.547], [0.016, 2.567, -9.65], [2.545, 2.57, -9.642], [1.28, 5.49, -9.558], [3.835, 5.532, -9.5], [0.002, 6.317, -9.482], [2.559, 6.317, -9.482], [1.279, 1.856, -9.379], [3.837, 1.877, -9.338], [3.834, 4.458, -8.375], [1.279, 4.466, -8.357], [2.554, 3.603, -8.314], [0.006, 3.599, -8.322], [1.277, 0.868, -8.284], [2.558, -0.008, -8.263], [0.002, -0.012, -8.262], [3.837, 0.877, -8.248], [2.56, 2.7, -7.032], [0.002, 2.699, -7.032], [1.279, 5.396, -7.006], [3.836, 5.402, -7.005], [0.004, 6.295, -7.01], [2.555, 6.297, -7.008], [1.283, 1.804, -6.985], [3.835, 1.803, -6.97], [2.559, 3.61, -5.732], [3.834, 4.509, -5.755], [1.276, 4.504, -5.748], [-0.002, 3.61, -5.732], [2.556, -0.007, -5.721], [0.002, -0.007, -5.725], [1.28, 0.9, -5.744], [3.831, 0.9, -5.733], [2.556, 2.71, -4.467], [2.553, 6.321, -4.465], [3.83, 5.421, -4.462], [-0.004, 2.707, -4.469], [1.276, 5.422, -4.459], [-0.004, 6.32, -4.466], [3.83, 1.806, -4.45], [1.278, 1.81, -4.458], [3.832, 4.517, -3.194], [3.832, 0.903, -3.194], [1.278, 4.517, -3.194], [1.278, 0.903, -3.194], [0.0, 0.0, -3.194], [0.0, 3.613, -3.194], [2.555, 0.0, -3.194], [2.555, 3.613, -3.194], [0.0, 6.323, -1.916], [0.0, 2.71, -1.916], [2.555, 6.323, -1.916], [2.555, 2.71, -1.916], [1.278, 1.807, -1.916], [1.278, 5.42, -1.916], [3.832, 1.807, -1.916], [3.832, 5.42, -1.916], [1.278, 0.903, -0.639], [1.278, 4.517, -0.639], [3.832, 0.903, -0.639], [3.832, 4.517, -0.639], [2.555, 3.613, -0.639], [2.555, 7.227, -0.639], [5.11, 3.613, -0.639], [5.11, 7.227, -0.639], [2.555, 2.71, 0.639], [2.555, 6.323, 0.639], [0.0, 2.71, 0.639], [0.0, 6.323, 0.639], [3.832, 5.42, 0.639], [3.832, 1.807, 0.639], [1.278, 5.42, 0.639], [1.278, 1.807, 0.639], [3.832, 4.517, 1.916], [3.832, 0.903, 1.916], [1.278, 4.517, 1.916], [1.278, 0.903, 1.916], [0.0, 0.0, 1.916], [0.0, 3.613, 1.916], [2.555, 0.0, 1.916], [2.555, 3.613, 1.916], [0.0, 6.323, 3.194], [0.0, 2.71, 3.194], [2.555, 6.323, 3.194], [2.555, 2.71, 3.194], [1.278, 1.807, 3.194], [1.278, 5.42, 3.194], [3.832, 1.807, 3.194], [3.832, 5.42, 3.194], [3.83, 4.511, 4.465], [2.55, -0.001, 4.455], [5.112, -0.001, 4.454], [1.274, 4.514, 4.465], [-0.001, 3.611, 4.458], [3.829, 0.898, 4.472], [2.552, 3.613, 4.46], [1.276, 0.901, 4.466], [3.83, 5.409, 5.724], [-0.003, 6.314, 5.732], [2.555, 6.317, 5.74], [1.278, 5.41, 5.726], [1.275, 1.806, 5.729], [3.83, 1.804, 5.738], [-0.003, 2.702, 5.751], [2.552, 2.702, 5.749], [0.001, -0.004, 6.971], [2.554, 0.0, 6.981], [0.001, 3.594, 7.001], [2.555, 3.589, 7.009], [1.278, 4.487, 7.012], [3.832, 4.486, 7.009], [3.833, 0.89, 7.032], [1.276, 0.896, 7.027], [-0.005, 6.297, 8.252], [1.275, 5.412, 8.265], [3.83, 5.41, 8.262], [2.554, 6.287, 8.274], [3.835, 1.792, 8.319], [1.277, 1.8, 8.313], [2.558, 2.658, 8.355], [-0.002, 2.661, 8.37], [0.004, 0.07, 9.341], [2.559, 0.053, 9.366], [1.278, 4.51, 9.482], [3.83, 4.514, 9.485], [-0.002, 3.731, 9.501], [2.555, 3.679, 9.561], [3.825, 0.758, 9.646], [1.292, 0.761, 9.641], [3.84, 4.292, 11.552], [1.276, 4.294, 11.553], [2.558, 1.628, 11.635], [0.004, 7.108, 11.774], [2.559, 6.092, 12.972], [0.006, 2.532, 13.032], [0.003, 5.196, 14.427], [2.558, 3.423, 14.432], [1.286, 0.695, 14.421], [3.83, 0.694, 14.421], [0.002, 2.501, 15.848], [2.558, 6.114, 15.833], [1.28, 4.313, 17.24], [3.834, 4.314, 17.241], [2.556, 1.587, 17.243], [0.001, 7.025, 17.243], [2.556, 6.115, 18.653], [0.002, 2.503, 18.636]]}, "structure_relaxed_in_r2scan": {"lattice_angstrom": [[5.11, 0.0, 0.0], [0.0, 7.227, 0.0], [1.28, -1.837, 34.526]], "species": ["W", "W", "Zr", "Zr", "W", "W", "Zr", "Zr", "W", "W", "N", "N", "B", "B", "N", "N", "B", "B", "N", "N", "B", "B", "N", "B", "B", "N", "N", "N", "B", "B", "N", "N", "B", "B", "B", "N", "N", "B", "B", "B", "N", "N", "N", "N", "B", "N", "B", "N", "B", "B", "N", "N", "N", "N", "B", "B", "B", "B", "N", "N", "N", "N", "B", "B", "B", "B", "N", "N", "N", "N", "B", "B", "B", "B", "N", "N", "N", "N", "B", "B", "B", "B", "N", "N", "N", "N", "B", "B", "B", "B", "N", "N", "N", "N", "B", "B", "B", "B", "N", "B", "B", "N", "B", "N", "B", "N", "B", "N", "N", "B", "B", "B", "N", "N", "B", "B", "B", "B", "N", "N", "N", "N", "N", "B", "B", "N", "B", "B", "N", "N", "B", "B", "N", "N", "B", "B", "N", "N", "W", "W", "Zr", "Zr", "W", "W", "Zr", "Zr", "W", "W", "W", "W", "W", "W", "Zr", "Zr", "W", "W"], "cartesian_positions_angstrom": [[2.549, 2.749, -14.415], [0.005, 2.749, -14.415], [1.277, 5.464, -14.393], [3.832, 7.244, -14.395], [3.832, 4.559, -12.983], [1.277, 0.93, -12.951], [3.832, 1.951, -11.763], [1.278, 3.65, -11.624], [-0.0, 6.359, -11.514], [2.555, 6.359, -11.514], [0.008, 2.637, -9.626], [2.546, 2.638, -9.626], [1.277, 5.511, -9.551], [3.833, 5.561, -9.479], [-0.004, 6.346, -9.448], [2.558, 6.344, -9.447], [1.277, 1.882, -9.456], [3.832, 1.864, -9.397], [3.835, 4.492, -8.36], [1.278, 4.49, -8.341], [2.556, 3.619, -8.363], [0.001, 3.617, -8.364], [1.276, 0.904, -8.303], [2.557, 0.034, -8.269], [-0.002, 0.031, -8.268], [3.834, 0.915, -8.244], [2.554, 2.719, -7.037], [0.005, 2.719, -7.037], [1.28, 5.415, -7.027], [3.835, 5.417, -7.022], [0.003, 6.319, -7.007], [2.559, 6.319, -7.011], [1.279, 1.824, -7.021], [3.834, 1.829, -6.987], [2.549, 3.612, -5.759], [3.826, 4.511, -5.749], [1.274, 4.513, -5.747], [-0.004, 3.614, -5.76], [2.552, -0.003, -5.74], [-0.001, -0.002, -5.737], [1.276, 0.909, -5.752], [3.83, 0.904, -5.732], [2.559, 2.714, -4.472], [2.56, 6.323, -4.466], [3.835, 5.42, -4.471], [0.005, 2.714, -4.474], [1.282, 5.423, -4.469], [0.002, 6.321, -4.465], [3.836, 1.811, -4.465], [1.282, 1.809, -4.471], [3.832, 4.517, -3.194], [3.832, 0.903, -3.194], [1.278, 4.517, -3.194], [1.278, 0.903, -3.194], [0.0, 0.0, -3.194], [0.0, 3.613, -3.194], [2.555, 0.0, -3.194], [2.555, 3.613, -3.194], [0.0, 6.323, -1.916], [0.0, 2.71, -1.916], [2.555, 6.323, -1.916], [2.555, 2.71, -1.916], [1.278, 1.807, -1.916], [1.278, 5.42, -1.916], [3.832, 1.807, -1.916], [3.832, 5.42, -1.916], [1.278, 0.903, -0.639], [1.278, 4.517, -0.639], [3.832, 0.903, -0.639], [3.832, 4.517, -0.639], [2.555, 3.613, -0.639], [2.555, 7.227, -0.639], [5.11, 3.613, -0.639], [5.11, 7.227, -0.639], [2.555, 2.71, 0.639], [2.555, 6.323, 0.639], [0.0, 2.71, 0.639], [0.0, 6.323, 0.639], [3.832, 5.42, 0.639], [3.832, 1.807, 0.639], [1.278, 5.42, 0.639], [1.278, 1.807, 0.639], [3.832, 4.517, 1.916], [3.832, 0.903, 1.916], [1.278, 4.517, 1.916], [1.278, 0.903, 1.916], [0.0, 0.0, 1.916], [0.0, 3.613, 1.916], [2.555, 0.0, 1.916], [2.555, 3.613, 1.916], [0.0, 6.323, 3.194], [0.0, 2.71, 3.194], [2.555, 6.323, 3.194], [2.555, 2.71, 3.194], [1.278, 1.807, 3.194], [1.278, 5.42, 3.194], [3.832, 1.807, 3.194], [3.832, 5.42, 3.194], [3.835, 4.515, 4.466], [2.559, -0.0, 4.474], [5.116, 0.0, 4.466], [1.275, 4.514, 4.462], [0.001, 3.611, 4.473], [3.839, 0.904, 4.472], [2.555, 3.616, 4.47], [1.281, 0.904, 4.468], [3.831, 5.416, 5.738], [0.001, 6.322, 5.733], [2.552, 6.322, 5.753], [1.277, 5.409, 5.74], [1.277, 1.801, 5.755], [3.83, 1.802, 5.761], [-0.001, 2.7, 5.752], [2.553, 2.7, 5.745], [-0.001, 0.016, 6.99], [2.556, 0.015, 7.018], [-0.002, 3.608, 7.025], [2.557, 3.602, 7.026], [1.279, 4.504, 7.012], [3.831, 4.509, 7.005], [3.831, 0.909, 7.04], [1.28, 0.906, 7.031], [-0.004, 6.33, 8.249], [1.275, 5.449, 8.27], [3.832, 5.445, 8.268], [2.556, 6.321, 8.299], [3.835, 1.804, 8.367], [1.279, 1.804, 8.358], [2.558, 2.676, 8.34], [0.002, 2.677, 8.36], [0.0, 0.059, 9.394], [2.556, 0.069, 9.452], [1.276, 4.53, 9.446], [3.837, 4.534, 9.45], [0.0, 3.747, 9.483], [2.558, 3.698, 9.55], [3.824, 0.823, 9.629], [1.288, 0.825, 9.626], [3.834, 4.528, 11.516], [1.278, 4.528, 11.515], [2.556, 1.824, 11.627], [0.002, 7.346, 11.765], [2.556, 6.323, 12.953], [0.001, 2.727, 12.988], [0.001, 5.41, 14.399], [2.556, 3.631, 14.397], [1.284, 0.914, 14.417], [3.829, 0.914, 14.417], [0.002, 2.704, 15.86], [2.557, 6.328, 15.843], [1.279, 4.52, 17.264], [3.834, 4.52, 17.264], [2.557, 1.797, 17.263], [0.002, 7.226, 17.264], [2.557, 6.327, 18.685], [0.002, 2.703, 18.669]]}}], "notes_on_the_results": {"notes": ["the search could add or remove atoms at the chemical potentials given, as if from a reservoir, and the interface energy includes what that gained; had the two crystals been their only source, with pure elements left over, the same cells would give 3.61 J/m², or less if those elements reacted in turn"]}, "run_times": ["structure search with the learned potential PET-MAD, 3 runs (156 to 226 atoms): 569 to 1,011 s each on 16 vCPUs (AMD EPYC, Intel Xeon).", "r²SCAN relaxation in our DFT code, 3 runs (156 to 226 atoms): 348 to 734 s each on 16 vCPUs (Intel Xeon).", "r²SCAN single point in our DFT code (223 atoms): 1,664 s on 16 vCPUs (Intel Xeon).", "r²SCAN single point in our DFT code, 2 runs (156 to 226 atoms): 98 to 180 s each on 16 vCPUs (Intel Xeon)."]}